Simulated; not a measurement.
{"formula": "NaSi", "space_group": "C2/c", "property": "lattice thermal conductivity", "of": {"temperature_K": 600}, "method": {"name": "the phonons' Boltzmann equation with three-phonon, four-phonon and isotope scattering, and wave-like tunnelling between branches, on forces from r²SCAN", "program": "The DFT code, phono3py 4.13 and FourPhonon 1.3, with our own scripts for the force constants", "known_error": "In our tests near 300 K, some in PBEsol, crystals that were too anharmonic for this method or had imaginary modes came out at 0.3 to 4 times the measured value."}, "notes": ["An element's sites are numbered in the order in which the structure lists them.", "Wavevectors q are in the reciprocal axes of the conventional cell.", "The remaining notes are on the crystal's structure and ground state.", "The gap in r²SCAN is typically 20 to 30% too narrow, by our tests."], "caution": "Some of these results are doubtful; see the notes after them.", "values": {"conductivity_W_per_m_K": null}, "structure": {"cell": {"a": 12.096, "b": 6.43, "c": 11.062, "beta": 118.26}, "sites": [["Na", "8f", 0.1348, 0.0907, 0.4563], ["Na", "8f", 0.1455, 0.3358, 0.1439], ["Si", "8f", 0.0644, 0.1973, 0.6912], ["Si", "8f", 0.0951, 0.4557, 0.8583]], "relaxed_in": "r²SCAN", "starting_structure": "a measured one from the Crystallography Open Database"}, "ground_state": {"method": "r²SCAN", "program": "dft", "energy_above_hull_meV_per_atom": 0, "magnetic_order": "none"}, "notes_on_the_results": {"notes": ["The conductivity isn't settled, since in displacements as large as thermal motion's at 600 K the cubic forces are 33.2% of the harmonic ones, and we trust force constants of the lattice at rest only up to 30%. The fitted force constants give no imaginary phonon.", "Its phonons' widths are on average 19.3% of their frequencies, counting none as over 100%, where we trust this perturbation theory only up to 8%. Without four-phonon scattering, whose calculated rates are unsure once they are so high, the mean width would be 10.6%. The solution itself came to 0.54 W/(m K), as a mean over directions. That and the figures below may be far off, and count as no values. In our tests, crystals that were too anharmonic mostly came out at 0.4 to 0.9 times their measured conductivities, but CuI at 4 times. The force constants were fitted to the forces in 86 randomly displaced supercells, with Born charges found by perturbation theory with r²SCAN.", "By direction, the solution came to 0.52 W/(m K) along a, 0.48 along b and 0.53 along c, and its principal values are 0.48, 0.49 and 0.64. The lowest lies along b.", "The heat capacity is 1.71 MJ/(m³ K). In displacements as large as classical thermal motion's, the cubic forces are 33% of the harmonic ones. The strongest bonds set that figure, which says little of a loosely held atom. Over all the modes, most of which carry little heat, the phonons' widths are on average 19.3% of their frequencies, and would be 10.6% without four-phonon scattering. Four-phonon collisions make 32% of the scattering of those that carry the heat.", "Half of the heat is carried by phonons below 37 cm⁻¹, and nine tenths below 135, in a spectrum that reaches 505 and whose widest gap runs from 402 to 503. Half is carried by free paths of over 2.9 nm, in modes that hold 0.43% of the heat capacity. Half is carried by phonons that are faster than 2.4 km/s, and half by those that live longer than 1.0 ps. These medians follow whichever modes still carry the heat, so more scattering can raise them.", "By frequency, in steps of 20 cm⁻¹ from zero, the shares of the heat are 14, 38, 17, 8, 5, 5, 4, 4 and 1%, with 4% above 180. By branch, counted from the lowest at each wavevector, the first 6 carry 17, 28, 23, 3, 3 and 1%, and the other 42 together 25%.", "These are the 8 modes with the largest shares of the heat on this mesh of 450 wavevectors, each with its number of equivalent wavevectors, its frequency, speed and lifetime, and their joint share: branch 2 at q = (1/5, 0, −1/5), ×2, 20 cm⁻¹, 3.9 km/s, 4.5 ps, 3.8%; branch 2 at q = (1/5, 1/9, −1/5), ×4, 26 cm⁻¹, 3.6 km/s, 3.1 ps, 3.6%; branch 3 at q = (0, 0, 1/5), ×2, 33 cm⁻¹, 4.7 km/s, 2.7 ps, 3.3%; branch 3 at q = (1/5, 1/9, 0), ×4, 42 cm⁻¹, 4.8 km/s, 1.4 ps, 2.9%; branch 3 at q = (0, 1/9, 1/5), ×4, 43 cm⁻¹, 4.3 km/s, 1.5 ps, 2.6%; branch 3 at q = (0, 1/9, 0), ×2, 22 cm⁻¹, 3.7 km/s, 3.7 ps, 2.5%; branch 2 at q = (0, 1/9, 0), ×2, 18 cm⁻¹, 2.9 km/s, 5.8 ps, 2.5%; branch 3 at q = (1/5, 0, −1/5), ×2, 29 cm⁻¹, 4.3 km/s, 2.4 ps, 2.5%. The modes nearest Γ also stand for the longer waves that the mesh misses, so their shares, and those of the lowest frequencies, depend on the mesh. The four-phonon rates are sampled at random, so the lifetime and share of a mode that is scattered mostly that way can be far off.", "It would be 18% higher without four-phonon scattering, the same with one isotope of each element, and the same by relaxation times. Tunnelling between modes gives 69% of it, or 0.37 W/(m K), which is left out of the shares of the heat above. Our own correction for the longest sound waves, which phono3py's mesh samples poorly, gives 5% of the conductivity. In grains of 100 nm, whose walls scatter every phonon, it is 0.53 W/(m K), or 98% as much. That includes 0.37 W/(m K) of tunnelling, which was calculated again with the walls' scattering added to the modes' widths. Of the heat in those grains, tunnelling aside, half is carried below 40 cm⁻¹ and nine tenths below 138, and the lowest three branches carry 67%. With tunnelling, the conductivity within such a grain is 0.51 W/(m K) along a, 0.48 along b and 0.52 along c. Tunnelling isn't calculated again for the mean values without four-phonon scattering and with one isotope of each element, but is held at 0.37 W/(m K).", "By the fitted force constants, the lowest optical mode at Γ is 60 cm⁻¹, with 72% of its kinetic energy on Na (44% on Na2 and 28% on Na1) and 28% on Si (18% on Si2 and 10% on Si1); and the lowest mode of the waves that double the cell, at the zone-boundary point q = (1, 0, 0), is 10 cm⁻¹, with 56% of its kinetic energy on Si (29% on Si2 and 27% on Si1) and 44% on Na (29% on Na1 and 15% on Na2). Under 40 cm⁻¹ the fit can be off by tens of cm⁻¹, and can hide a weak instability. A mode can be low because its atoms are heavy, so these shares needn't show which atom is held most loosely.", "At 600 K its phonons are strongly damped. Heat then also shifts their frequencies, which is left out, and can change the value by a third or more.", "In its harmonic spectrum, by frozen waves, a mode at Γ or on the zone's boundary is too soft, beside the calculation's noise, to be sure of its frequency or that it's real."]}, "run_times": {"this_property": ["Drawing of randomly displaced supercells: 1 s on 4 vCPUs (Intel Xeon).", "r²SCAN single point, 11 runs: from 5 s (48 atoms, 6 k-points) to 27 s (48 atoms, 24 k-points) on 16 vCPUs (AMD EPYC), summing to 2.7 min.", "r²SCAN single point, 10 runs: from 3 s to 3 s (both of those: 80 atoms, 6 k-points) on one H100 GPU, summing to 29 s.", "r²SCAN single point, 69 runs: from 10 s (48 atoms, 6 k-points) to 2.0 min (80 atoms, 6 k-points) on 4 vCPUs, summing to 37 min.", "r²SCAN DFPT permittivity and Born charges with their ground state (16 atoms, 48 k-points, further k-points of its own for the field's response): 62 s on 16 vCPUs (AMD EPYC).", "phono3py and FourPhonon, phonon Boltzmann transport with three-phonon scattering and randomly sampled four-phonon processes, after a fit of force constants to given forces (16 atoms, 450 three-phonon q-points): 13 min on 16 vCPUs (Intel Xeon).", "Together these used 6.8 vCPU-hours and 29 s of an H100."]}}